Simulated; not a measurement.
{"formula": "Ba2YCrO6", "space_group": "Fm-3m", "property": "magnetic ground state among collinear orders", "method": {"name": "r²SCAN+U (U = 1 eV on Cr)", "program": "dft", "known_error": "On oxides and halides with a U in our tests, it told rightly whether a magnet has a net moment or is an antiferromagnet in 158 of 184, missed measured ordered moments by 0.3 μB on average, and gave an order to 10 of 11 that really have none. Its competing phases and elements may have used any of our builds. Put on one zero, their energies agreed within 0.13 meV per atom in nine of ten, but about one magnetic run in fifty ended in another state."}, "notes": ["The moments are spins alone, and a site's is that within a sphere whose radius is about 0.4 of its atom's shortest bond."], "caution": "Some of these results are doubtful; see the notes after them.", "values": {"magnetic_order": "ferromagnetic", "kind_of_order_is_decided_in_this_method": true, "net_moment_μB_per_formula_unit": 1.0, "magnetisation_T": 0.084, "site_moments_μB": {"Cr": 0.99, "O": -0.03}, "list_of_orders": [{"order": "parallel spins", "energy_meV_per_magnetic_atom": 0}, {"order": "spins opposed in 1/4 of the Cr–Cr pairs at 5.81 Å", "energy_meV_per_magnetic_atom": 4.6}, {"order": "spins opposed in half of the Cr–Cr pairs at 5.81 Å", "energy_meV_per_magnetic_atom": 9.0}, {"order": "spins opposed in 2/3 of the Cr–Cr pairs at 5.81 Å", "energy_meV_per_magnetic_atom": 14.9}]}, "structure": {"cell": {"a": 8.223}, "sites": [["Ba", "8c", 0.25, 0.25, 0.25], ["Y", "4a", 0, 0, 0], ["Cr", "4b", 0.5, 0.5, 0.5], ["O", "24e", 0.2713, 0, 0]], "relaxed_in": "r²SCAN+U (U = 1 eV on Cr)", "starting_structure": "a calculated one from the Alexandria database"}, "ground_state": {"method": "r²SCAN+U", "program": "dft", "energy_above_hull_meV_per_atom": 96}, "notes_on_the_results": {"notes": ["By their coarse meshes of k-points, the list's energies can be several meV off.", "This is the lowest state found from five collinear starts. The list's distances and energies, per Cr, are from rougher runs with fewer k-points, on the structure relaxed from parallel spins. With the two compared states relaxed and with the full k-points, the best other state of short period (spins opposed in half of the pairs at 5.81 Å) lies 4.6 meV per Cr higher. An order that turns over less often, as with two layers up and two down, or unevenly, as with one spin in four, lies closer to parallel spins, at +2.9 meV per Cr with the full k-points, but isn't counted as the best other state. The list leaves out the state without moments, which lies at +563.", "The electrons with a U may settle in several states, and this is the lowest that a search found in this cell. The orbitals with a U have less symmetry than the starting structure, and the atoms were free to follow. A run that starts from free atoms' orbitals, with high parallel spins, ends instead in a metal. That lies 12 meV per atom above the lowest state that a search of the orbitals finds, with both on a starting guess that a learned potential had relaxed and DFT hadn't.", "In our tests on oxides of tetravalent or pentavalent Cr, so narrow a gap in r²SCAN with a U was typically a quarter of HSE06's. So it may be several times too narrow, though the only one that we could set against measurement was too wide."]}}